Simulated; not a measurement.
{"formula": "ScTe", "space_group": "P6_3/mmc", "property": "barrier to an atom's migration", "of": {"atom": "Sc", "mechanism": "interstitial", "path": "the easiest that leads in all three directions"}, "method": {"name": "r²SCAN+rVV10 in a supercell, on paths from nudged elastic bands in the learned potential PET-MAD", "program": "The DFT code, with UPET 0.3.1 and ASE 3.30 for the paths"}, "notes": ["The barrier is the least energy, above the lowest form of one isolated interstitial, at which the hops that were found join into one network in three directions. The energy to make the interstitial, its binding to other defects, and zero-point motion are left out.", "The supercell has 48 atoms and repeats every 10.7 Å, with the crystal's lattice held. The interstitial is neutral, since the crystal is a metal.", "The potential's own figures and the hops' lengths come from structures that the learned potential PET-MAD relaxed and DFT didn't. The potential was trained on r²SCAN.", "The search follows a limited number of forms and hops, and can miss a lower path.", "Fixed settings of the search for hops, unless a run says otherwise: BFGS relaxes the defect's forms to 0.015 eV/Å or for 150 steps, whichever comes first. Each hop is first relaxed halfway along, in up to 5 of the roomiest ways past the atoms in between. Only hops that may bear on a barrier, and a few more, get a band, by one of those ways. Another way gets one only if its middle lies below that band's top, so a lower way can be missed. A band starts with 5 to 9 images between its ends, and has springs of 1 eV/Å² and the improved tangent. FIRE moves it to 0.3 eV/Å or for 25 steps, and then, with its top image climbing and looser limits for the others, to 0.04 eV/Å or for 80 steps. A band that passes a resting place is split there. A top image that hasn't settled is then moved on its own, by BFGS. A hop is given up if its ends relax to other places, if over 0.12 eV/Å is left on its top image, or if an atom jumps over 2.2 Å between images. In a larger cell BFGS relaxes each form and saddle to 0.01 eV/Å or for 110 steps, with a saddle kept from moving along its band. Any band still running 120 minutes into the search is stopped, and so is any relaxation at 180 minutes.", "Fixed settings of DFT's correction of a hop: it takes up to 10 quasi-Newton steps, which start from the potential's force constants and move no atom over 0.2 Å. They end once the next is predicted to change the energy by under 0.02 eV, or 0.06 after the last that is allowed, and that change is added. A saddle whose first forces reach 0.15 eV/Å (rms) is also tested by a step off it, if any step is left.", "The values leave out spin–orbit coupling."], "caution": "Some of these results are doubtful; see the notes after them.", "structure": {"cell": {"a": 4.116, "c": 6.902}, "sites": [["Sc", "2a", 0, 0, 0], ["Te", "2c", "1/3", "2/3", 0.25]], "relaxed_in": "r²SCAN+rVV10", "starting_structure": "a calculated one from the Materials Project"}, "values": {"barrier_in_all_three_directions_eV": 1.24, "hops_calculated_in_DFT": [{"between": "two like interstitial sites", "atoms_move_in_step": false, "atoms_move_by_Å": [2.93, 2.93], "saddle_above_the_lowest_form_eV": 1.24}, {"between": "two like interstitial sites", "atoms_move_by_Å": [2.93, 2.93], "saddle_above_the_lowest_form_eV": 1.26}, {"between": "two like interstitial sites", "length_Å": 4.17, "saddle_above_the_lowest_form_eV": 1.38}], "neighbours_of_the_atom_that_moves_fastest_at_the_saddle": {"at_the_limiting_saddle": "3 Te at 2.63 to 2.80 Å and 3 Sc at 2.76 to 3.21 Å", "nearest_other_atom_there": "Te at 3.32 Å", "nearest_Te_there_had_they_not_moved": "2.16 to 2.62 Å"}, "by_the_learned_potential_alone": {"barrier_in_all_three_directions_without_size_correction_eV": 1.62, "energies_along_the_limiting_hop_without_size_correction_eV": [0.0, 0.05, 0.09, 0.91, 1.56, 1.41, 1.49, 1.62, 0.9, 0.23, 0.01]}}, "ground_state": {"method": "r²SCAN+rVV10", "program": "dft", "energy_above_hull_meV_per_atom": 0, "magnetic_order": "none"}, "notes_on_the_results": {"notes": ["As the potential relaxes it in this supercell, without DFT, the interstitial is at (0.67, 0.33, 0.25), with 4 Te at 2.69 to 3.13 Å and 6 Sc at 3.06 Å.", "The barrier isn't corrected for the strain between the defect and its periodic copies, which is often worth 0.1 eV. The potential's correction, from a cell of 192 atoms (17.9 Å), wasn't applied, since the potential misses r²SCAN+rVV10's energy for a form or saddle here by over 0.2 eV.", "In the potential, and before any correction for the cell's size, the limiting hop has a resting place on the way, 0.21 eV below the saddle.", "On the potential's interstitial and saddle, r²SCAN+rVV10 found forces of 0.09 eV/Å (rms). Relaxing them in r²SCAN+rVV10 moved atoms by up to 0.12 Å. That took 1 step for the interstitial and 1 step for the saddle.", "Of 7 candidate hops, the potential has a finished band for 5. With no correction for the cell's size, it has the limiting hop's top at 1.62 eV. The lowest hops that this calculation left to the potential are one in which 2 atoms move together, by 2.93 and 2.93 Å, with its top at 1.32 eV; one in which 2 atoms move together, by 5.05 and 2.93 Å, at 1.73 eV by a path that bows 2.1 Å. Those with no finished band include one of 4.12 Å along a, whose roughly relaxed middle lies at 3.15 eV.", "The limiting hop has another hump, at 1.56 eV in the potential, which DFT didn't calculate, so the barrier may be higher.", "The easiest path, which crosses the crystal in the ab plane, takes 0.98 eV, by a calculation that rests partly on structures which only the potential relaxed.", "In the supercell the potential has 1.32 eV for the saddle that limits its own easiest path, and on the same structures, with no atom moved, a second potential, PET-OMat, has 1.22 eV.", "The remaining notes are on the crystal's structure and ground state.", "Another structure of this formula, a measured one (COD 2018282) in space group P6_3/mmc too but with its atoms arranged differently, lies 17 meV per atom above the crystal."]}, "run_times": {"this_property": ["The learned potential PET-MAD, relaxations and nudged elastic bands for an interstitial's hops, then single points of the smaller cell in PET-OMat (49 atoms, at least 5 paths, minima and saddles relaxed again with 193 atoms): 16 min on 16 vCPUs (AMD EPYC).", "The learned potential PET-MAD, finite-difference Hessian to precondition DFT's steps, 4 runs (49 atoms): 24 to 47 s each on 4 vCPUs (AMD EPYC), summing to 2.5 min.", "r²SCAN+rVV10 single point, 8 runs (49 atoms, 50 k-points): 44 s to 2.5 min each on 16 vCPUs, summing to 14 min.", "Together these used 8.0 vCPU-hours."]}}